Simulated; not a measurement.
{"formula": "Co2NiGe2", "space_group": "Pmma", "property": "electric field gradients and quadrupole couplings", "method": {"name": "r²SCAN", "program": "our DFT code", "known_error": "In our tests on 74 crystals, none a known magnet or with a U, 83 quadrupole couplings lay typically 10% from the measured ones, but small ones can be far off, and in four salts with nearly degenerate d orbitals Fe's Mössbauer splittings were mostly 1.6 to 3 times too large."}, "notes": ["The gradients are for atoms at rest. Vzz is the tensor's principal value of largest size. A coupling is the size of eQVzz/h, for the isotope's tabulated quadrupole moment Q (Stone, IAEA, INDC(NDS)-0833, 2021). A site's number counts its element's sites in the structure's order.", "The gradient at Ni is less sure than the known error says. In our repeats of gradients over 0.3 × 10²¹ V/m² that passed our other checks, our DFT code's and VASP's sizes differed by over a quarter at 17 of 48 sites of Ni and 12 of 44 of Ir, against 4% of all others.", "The gradients are those of the magnetic state, whose order, uneven filling of the orbitals or slight distortion can give a site a gradient or an asymmetry that the structure's symmetry forbids. Where it makes a site's atoms differ, the largest is given. An NQR line leaves out the hyperfine field of that order, which would split it.", "The remaining notes are on the crystal's structure and ground state.", "r²SCAN puts the magnetic metals Cr, Fe and Co too low in energy beside many of their compounds, so one that has been made can seem unstable, most of all where that element is among its competing phases.", "r²SCAN can give a metal moments that are too large, or that the real one lacks, and can choose the wrong order."], "caution": "Some of these results are doubtful; see the notes after them.", "values": {"sites": {"Co1": {"Vzz_1e21_V_per_m2": -2.95, "asymmetry": 0.42, "Vzz_axis": "at 79° to its shortest bond (to Ge)", "isotope": "59Co", "quadrupole_coupling_size_MHz": 29.9, "highest_NQR_line_MHz": 6.29}, "Co2": {"Vzz_1e21_V_per_m2": 3.37, "asymmetry": 0.91, "Vzz_axis": "along a (towards a neighbouring Ge)", "isotope": "59Co", "quadrupole_coupling_size_MHz": 34.3, "highest_NQR_line_MHz": 6.68}, "Ni": {"Vzz_1e21_V_per_m2": 2.09, "asymmetry": 0.61, "isotope": "61Ni", "quadrupole_coupling_size_MHz": 8.18, "highest_NQR_line_MHz": 4.34}, "Ge1": {"Vzz_1e21_V_per_m2": 12.0, "asymmetry": 0.84, "isotope": "73Ge", "quadrupole_coupling_size_MHz": 56.7, "highest_NQR_line_MHz": 8.89}, "Ge2": {"Vzz_1e21_V_per_m2": -14.1, "asymmetry": 0.52, "isotope": "73Ge", "quadrupole_coupling_size_MHz": 66.7, "highest_NQR_line_MHz": 10.9}}}, "structure": {"cell": {"a": 4.927, "b": 3.773, "c": 6.598}, "sites": [["Co", "2a", 0, 0, 0], ["Co", "2e", 0.25, 0, 0.3374], ["Ni", "2d", 0, 0.5, 0.5], ["Ge", "2e", 0.25, 0, 0.6902], ["Ge", "2f", 0.25, 0.5, 0.1299]], "relaxed_in": "r²SCAN", "starting_structure": "a calculated one, made by putting other elements into a structure from the Materials Project or the Crystallography Open Database and relaxing it with the learned potential PET-OMat"}, "ground_state": {"method": "r²SCAN", "program": "our DFT code", "energy_above_hull_meV_per_atom": 29, "magnetic_order": "ferromagnetic"}, "notes_on_the_results": {"notes": ["By Löwdin's projections, Co1's d orbitals hold 8.01 electrons, and dxy + dx²−y² − (dxz + dyz)/2 − dz² is +0.05, with z along the axis of Vzz; Co2's d orbitals hold 8.00 electrons, and dxy + dx²−y² − (dxz + dyz)/2 − dz² is +0.04, with z along the axis of Vzz. These counts move charge from anions to cations, so they compare only between sites with like neighbours, and to about 0.03 electron. A positive imbalance makes Vzz more positive, but uneven p orbitals, which aren't counted, often outweigh it.", "At Ni, Ge1 and Ge2, a coarser mesh of k-points may change the gradient by up to a quarter, or by 0.04 × 10²¹ V/m² where it is small.", "Where the asymmetry is near 1, Vzz's sign and axis say little."]}, "run_times": {"this_property": ["Our DFT code, r²SCAN single point with electric field gradients, 2 runs (10 atoms, spin-polarised): 91 s (1,512 k-points) and 3.1 min (3,168 k-points) on 16 vCPUs (AMD EPYC).", "Our DFT code, r²SCAN single point (10 atoms, 768 k-points, spin-polarised): 62 s on 16 vCPUs (AMD EPYC).", "Together these used 90 vCPU-minutes."]}}